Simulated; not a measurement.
{"material": "amorphous La₀.₈Sm₀.₂O₁.₅ on InGaAs₂", "family": "amorphous insulators on silicon, germanium and other cubic channels", "design": {"channel": "InGaAs2", "host": "La", "guest": "Sm", "share": 0.2, "nitrogen": 0}, "what": "one cell of amorphous La₀.₈Sm₀.₂O₁.₅", "formula": "La29Sm7O54", "method": "Quenched from the melt with the learned potential PET-MAD, which also gave the vibrations, and relaxed with its cell in r²SCAN (our DFT code). The gap with vibrations is from one snapshot, so its difference from the gap at rest is noisy. A gap is at Γ. It passes over one filled level for every 20 anions, and up to as many empty ones that are spread over fewer than ten atoms. The optical permittivity is from r²SCAN in VASP.", "check_against_measurements": {"summary": "This method failed its check, against internal photoemission from one group on 12 channels and photoemission from seven groups on silicon. Between channels, a change in the insulator's conduction edge over the channel's valence edge was 0.68 eV off (root mean square), where 0.5 was allowed and predicting no change gives 0.70. A change of insulator was 0.69 eV off for electrons, against 0.64, and 0.87 for holes, against 0.92. Without silica, both were about twice as far off as predicting no change. Against internal photoemission, the conduction edges of insulators other than silica lay 0.5 eV too low on silicon, on average, and 0.5 eV too high on germanium. Barriers for holes were 0.7 eV too high on average, and Al₂O₃'s and HfO₂'s on silicon 0.9 to 2.3 eV too high. Nine of the alloy channels weren't compared, SiGe among them. The channel's gap, which the barrier for electrons subtracts, is unchecked, as are the density, the permittivity and the bonds.", "properties": {}}, "known_limit": "Where our DFT code holds a lanthanide's 4f shell in the core, it uses pslibrary's PAW files with an added f projector. That projector was set by agreement with VASP, so a repeat in VASP isn't wholly independent.", "caveats": ["The learned potential treated Sm as Y. DFT has Sm with its 4f shell in the core, so the edges leave out any 4f levels.", "By our own rule, a cell is partly crystallised if its cations' strongest Bragg peak is over half a perfect crystal's. Glassy ones have 0.15 to 0.4 of it, and some lie between.", "The hybrid's gaps of these glasses can miss those of real films by about 2 eV either way. Silica's is 9.9 eV against a measured 8.9 (Afanas'ev and Stesmans, 2000)."], "quench_ps": 13.8, "partly_crystallised": true, "density_g_cm3": 6.443, "optical_permittivity_zz": 4.283, "gap_ev": {"r2scan": 3.982, "hse06": 4.992, "dielectric_dependent_pbe0": 5.583, "dielectric_dependent_pbe0_with_vibrations": 5.218}, "cations": {"La": {"anions_around": 6.414, "median_bond_angstrom": 2.475}, "Sm": {"anions_around": 6.0, "median_bond_angstrom": 2.356}}, "largest_force_left_ev_angstrom": 0.449, "structure_from_learned_potential": {"lattice_angstrom": [[11.511, 0.0, 0.0], [0.0, 11.511, 0.0], [0.0, 0.0, 11.511]], "sites_fractional": [["La", 0.5469, 0.3849, 0.8705], ["La", 0.7641, 0.8468, 0.3947], ["La", 0.8725, 0.0805, 0.1653], ["O", 0.2408, 0.2954, 0.1649], ["O", 0.2607, 0.7756, 0.8727], ["O", 0.0837, 0.6774, 0.283], ["O", 0.936, 0.2699, 0.0226], ["O", 0.951, 0.8431, 0.5125], ["La", 0.5704, 0.8646, 0.6525], ["O", 0.4119, 0.7345, 0.6156], ["La", 0.0244, 0.5538, 0.4347], ["O", 0.4634, 0.4987, 0.4736], ["O", 0.1889, 0.3983, 0.4407], ["O", 0.3423, 0.5749, 0.2517], ["La", 0.2312, 0.0853, 0.1624], ["O", 0.6913, 0.7525, 0.1303], ["O", 0.507, 0.1912, 0.4158], ["O", 0.3988, 0.5302, 0.9586], ["O", 0.6509, 0.5307, 0.9678], ["La", 0.0893, 0.8825, 0.3444], ["O", 0.4264, 0.2228, 0.9322], ["O", 0.199, 0.3059, 0.8357], ["La", 0.8511, 0.3446, 0.6299], ["Sm", 0.5592, 0.8925, 0.1941], ["La", 0.513, 0.3318, 0.5731], ["O", 0.7526, 0.8805, 0.7752], ["O", 0.8805, 0.5405, 0.5783], ["La", 0.3067, 0.1346, 0.7883], ["O", 0.7054, 0.995, 0.5342], ["La", 0.3653, 0.056, 0.4736], ["O", 0.8513, 0.622, 0.8647], ["Sm", 0.6979, 0.147, 0.4066], ["O", 0.8716, 0.4851, 0.1229], ["La", 0.0732, 0.8974, 0.9331], ["O", 0.5228, 0.7714, 0.835], ["O", 0.9419, 0.3982, 0.8161], ["La", 0.7346, 0.0653, 0.8789], ["O", 0.2346, 0.0341, 0.9582], ["O", 0.1955, 0.0852, 0.385], ["Sm", 0.8137, 0.4178, 0.9553], ["O", 0.0394, 0.7166, 0.02], ["La", 0.0566, 0.5776, 0.8604], ["O", 0.9625, 0.385, 0.3465], ["O", 0.6952, 0.003, 0.2764], ["O", 0.4263, 0.0398, 0.1929], ["La", 0.0194, 0.2108, 0.8501], ["La", 0.674, 0.56, 0.4718], ["O", 0.6852, 0.2578, 0.9579], ["O", 0.8485, 0.1601, 0.741], ["O", 0.0515, 0.273, 0.6124], ["La", 0.0462, 0.3654, 0.1529], ["Sm", 0.3029, 0.3726, 0.9994], ["O", 0.4259, 0.7744, 0.1032], ["La", 0.8943, 0.6895, 0.1654], ["O", 0.6607, 0.3816, 0.7058], ["Sm", 0.7796, 0.4032, 0.2761], ["O", 0.3873, 0.979, 0.6794], ["La", 0.5524, 0.1902, 0.1138], ["O", 0.185, 0.5644, 0.6898], ["O", 0.8368, 0.6201, 0.3517], ["O", 0.1716, 0.8877, 0.1552], ["O", 0.0393, 0.7763, 0.7664], ["La", 0.386, 0.6965, 0.4228], ["La", 0.8689, 0.7187, 0.6786], ["Sm", 0.2144, 0.3787, 0.6414], ["O", 0.1527, 0.4956, 0.0282], ["La", 0.9162, 0.0218, 0.6128], ["O", 0.7154, 0.3446, 0.4623], ["La", 0.2075, 0.8419, 0.6678], ["La", 0.2211, 0.6831, 0.1172], ["O", 0.5452, 0.8012, 0.3679], ["O", 0.1102, 0.0181, 0.7337], ["La", 0.3619, 0.3898, 0.3152], ["O", 0.6975, 0.7335, 0.5663], ["O", 0.625, 0.5087, 0.2829], ["O", 0.732, 0.2296, 0.2258], ["O", 0.3319, 0.2173, 0.5965], ["O", 0.9094, 0.0235, 0.968], ["La", 0.3744, 0.6179, 0.7754], ["O", 0.5975, 0.9825, 0.0097], ["O", 0.8966, 0.1384, 0.4553], ["O", 0.2522, 0.8492, 0.4665], ["La", 0.5267, 0.5797, 0.127], ["La", 0.6962, 0.7362, 0.9287], ["La", 0.4034, 0.8962, 0.9517], ["O", 0.9105, 0.8862, 0.2484], ["O", 0.4661, 0.3703, 0.1307], ["O", 0.0374, 0.1632, 0.2277], ["O", 0.4006, 0.418, 0.7223], ["Sm", 0.0656, 0.2308, 0.4202]]}, "structure_after_r2scan": {"lattice_angstrom": [[11.425, -0.217, 0.14], [-0.217, 11.347, -0.065], [0.14, -0.065, 11.824]], "sites_fractional": [["La", 0.5059, 0.3325, 0.8666], ["La", 0.7548, 0.8473, 0.4074], ["La", 0.8588, 0.0332, 0.1513], ["O", 0.2036, 0.312, 0.1954], ["O", 0.2806, 0.8337, 0.8528], ["O", 0.0635, 0.672, 0.2689], ["O", 0.926, 0.1651, 0.9977], ["O", 0.9395, 0.8517, 0.5185], ["La", 0.5636, 0.893, 0.6572], ["O", 0.4186, 0.7255, 0.6332], ["La", 0.0548, 0.5619, 0.4285], ["O", 0.4811, 0.4895, 0.4672], ["O", 0.2118, 0.4301, 0.4479], ["O", 0.365, 0.5773, 0.252], ["La", 0.2265, 0.094, 0.1692], ["O", 0.6747, 0.7393, 0.1315], ["O", 0.5297, 0.2124, 0.3959], ["O", 0.3061, 0.563, 0.985], ["O", 0.5784, 0.5326, 0.9264], ["La", 0.0829, 0.8808, 0.3564], ["O", 0.4976, 0.1043, 0.8182], ["O", 0.2577, 0.2986, 0.8279], ["La", 0.8699, 0.3481, 0.6301], ["Sm", 0.5513, 0.8946, 0.2031], ["La", 0.5357, 0.3222, 0.5784], ["O", 0.7739, 0.9225, 0.7712], ["O", 0.8855, 0.5577, 0.5766], ["La", 0.2951, 0.1075, 0.7425], ["O", 0.6994, 0.0105, 0.5378], ["La", 0.3976, 0.0571, 0.433], ["O", 0.8308, 0.6481, 0.8758], ["Sm", 0.7325, 0.1601, 0.4091], ["O", 0.841, 0.4891, 0.1056], ["La", 0.0847, 0.9038, 0.9267], ["O", 0.5362, 0.8149, 0.8405], ["O", 0.9301, 0.4218, 0.8087], ["La", 0.718, 0.1179, 0.8696], ["O", 0.2396, 0.0593, 0.9689], ["O", 0.2063, 0.0771, 0.3855], ["Sm", 0.7725, 0.4587, 0.9221], ["O", 0.0718, 0.7051, 0.0179], ["La", 0.0679, 0.5763, 0.8679], ["O", 0.9702, 0.3917, 0.3423], ["O", 0.7006, 0.0055, 0.2854], ["O", 0.4266, 0.054, 0.2142], ["La", 0.0368, 0.2406, 0.8447], ["La", 0.6811, 0.5643, 0.5113], ["O", 0.6681, 0.2799, 0.9774], ["O", 0.8676, 0.1769, 0.7498], ["O", 0.0768, 0.3007, 0.6213], ["La", 0.9863, 0.3142, 0.1477], ["Sm", 0.2616, 0.3753, 0.0128], ["O", 0.4276, 0.786, 0.0881], ["La", 0.9022, 0.7021, 0.1458], ["O", 0.6732, 0.3403, 0.7368], ["Sm", 0.7664, 0.4359, 0.2765], ["O", 0.3657, 0.9662, 0.6103], ["La", 0.5797, 0.2122, 0.1528], ["O", 0.2132, 0.5839, 0.7226], ["O", 0.769, 0.6294, 0.3511], ["O", 0.1743, 0.8941, 0.1753], ["O", 0.0457, 0.77, 0.771], ["La", 0.3945, 0.6776, 0.4422], ["La", 0.8691, 0.7269, 0.6903], ["Sm", 0.2512, 0.4029, 0.6413], ["O", 0.0726, 0.394, 0.9868], ["La", 0.9166, 0.023, 0.6351], ["O", 0.7258, 0.3601, 0.4757], ["La", 0.2198, 0.8012, 0.6629], ["La", 0.2349, 0.7004, 0.1336], ["O", 0.5163, 0.8356, 0.3858], ["O", 0.0965, 0.0324, 0.7521], ["La", 0.3754, 0.3879, 0.3128], ["O", 0.691, 0.746, 0.5876], ["O", 0.5767, 0.42, 0.2239], ["O", 0.7751, 0.2402, 0.2278], ["O", 0.3528, 0.2252, 0.5813], ["O", 0.894, 0.8789, 0.0219], ["La", 0.4136, 0.634, 0.813], ["O", 0.6377, 0.0003, 0.0345], ["O", 0.912, 0.1654, 0.4915], ["O", 0.2008, 0.7409, 0.4681], ["La", 0.5278, 0.585, 0.1108], ["La", 0.7136, 0.8061, 0.9408], ["La", 0.4186, 0.9442, 0.9531], ["O", 0.9059, 0.8699, 0.2702], ["O", 0.4349, 0.3127, 0.066], ["O", 0.0227, 0.1321, 0.239], ["O", 0.4391, 0.4464, 0.7149], ["Sm", 0.0823, 0.2428, 0.4178]]}, "run_times": ["r²SCAN and HSE06 on the channel's crystal in our DFT code (8 atoms): 279 s on 16 vCPUs (AMD EPYC).", "melt, quench and vibrations of the glass with PET-MAD, 6 runs (90 atoms): 1,674 to 1,742 s each on 4 vCPUs (AMD EPYC).", "r²SCAN relaxation of the glass in our DFT code, 6 runs (90 atoms): 443 to 1,576 s each on 16 vCPUs (AMD EPYC, Intel Xeon).", "levels of the glass in our DFT code, once with HSE06 and twice with dielectric-dependent PBE0, 6 runs (90 atoms): 306 to 807 s each on 16 vCPUs (AMD EPYC, Intel Xeon).", "melt and quench of the insulator on the channel with PET-MAD, 10 runs (225 atoms): 571 to 1,683 s each on 16 vCPUs (AMD EPYC, Intel Xeon).", "r²SCAN relaxation of the stack in our DFT code, 10 runs (225 atoms): 326 to 1,019 s each on 16 vCPUs (AMD EPYC, Intel Xeon)."]}